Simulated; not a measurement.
{"formula": "MnAu2Zn2", "space_group": "C2/m", "property": "orbital make-up of the electronic states", "method": {"name": "r²SCAN, with Löwdin's projections of the states", "program": "our DFT code", "known_error": "In our tests on 61 crystals, our DFT code and VASP agreed within 0.05 eV on a centre and 1 point on a share nine times in ten, but another choice of orbitals often changes a share by 10 to 60% of itself, and typically moves a centre by 0.1 eV, or by 0.3 for an early metal's d and 0.7 for a metal's p."}, "notes": ["Our DFT code projects the states on free atoms' orbitals, made orthogonal by Löwdin's method, and our own script averages over energy, so counts and shares are approximate.", "A shell's centre is the mean energy of the middle 80% of its filled states, over all its element's atoms, and its marks are the means around their 10% and 90% points. Its count includes its share of the bonds, so a formally empty shell has one too.", "In our tests against measurement (in arXiv:1505.05245 and arXiv:2007.11150), r²SCAN put the d states of Zn and Cd 1.6 to 3.2 eV too high.", "Energies are from the Fermi level, and states are counted down to −12 eV, or −17 for Zn 3d. A shell may have gaps between its marks, so its centre is a mean and needn't be a level. Weight in a distant band can pull a mark far out, and the centre too.", "Densities of states are of both spins, and are converged to about 5%, except beside narrow peaks and in dips. Those at the Fermi level are averaged over about 0.1 eV, so beside a steep edge they take in its tail.", "These states are calculated without spin–orbit coupling, which would split Au 5d.", "The remaining notes are on the crystal's structure and ground state.", "r²SCAN can give a metal moments that are too large, or that the real one lacks, and can choose the wrong order."], "caution": "Some of these results are doubtful; see the notes after them.", "values": {"filled_shells": {"Mn 3d": {"electrons_per_atom": 5.6, "centre_eV": -3.46, "lower_mark_eV": -5.6, "upper_mark_eV": -1.7}, "Au 5d": {"electrons_per_atom": 9.7, "centre_eV": -5.27, "lower_mark_eV": -7.0, "upper_mark_eV": -3.6}, "Zn 3d": {"electrons_per_atom": 10.0, "centre_eV": -7.83, "lower_mark_eV": -8.2, "upper_mark_eV": -6.9}}, "states_at_the_fermi_level_per_eV_per_atom": 0.22, "mean_states_per_eV_per_atom_in_ranges_from_the_fermi_level": {"−1.5 to 0 eV": 0.31, "−0.3 to 0 eV": 0.25, "0 to 0.3 eV": 0.21, "0 to 1.5 eV": 0.44}, "shares_at_the_fermi_level_percent": {"Mn 3d": 24, "Au 5d": 7, "Zn 3d": 1, "the rest": 69}, "states_at_the_fermi_level_per_eV_per_atom_of_its_element": {"Mn 3d": 0.26, "Au 5d": 0.04, "Zn 3d": 0.004}}, "structure": {"cell": {"a": 9.061, "b": 3.875, "c": 6.163, "beta": 133.81}, "sites": [["Mn", "2a", 0, 0, 0], ["Au", "4i", 0.2124, 0, 0.6336], ["Zn", "4i", 0.4132, 0, 0.2169]], "relaxed_in": "r²SCAN", "starting_structure": "a calculated one from the Alexandria database"}, "ground_state": {"method": "r²SCAN", "program": "our DFT code", "energy_above_hull_meV_per_atom": 22, "magnetic_order": "antiferromagnetic"}, "notes_on_the_results": {"notes": ["Within 1.5 eV of the Fermi level the density of states, per eV and atom and averaged over about 0.1 eV, is highest (0.70) at +1.35 eV. Within 1.5 eV of the Fermi level it is lowest (0.21) at +0.15 eV.", "The rest of the states lies in shells that aren't named, such as most elements' outer s, or in no orbital, as between the atoms. At the Fermi level it is so large that the named shells are a poor description. Most metals' empty p shells aren't projected on, so their neighbours' counts and shares take in part of that weight."]}, "run_times": {"this_property": ["Our DFT code, r²SCAN single point with density of states (10 atoms, 400 k-points, 2,888-point k-mesh for the density of states, spin-polarised): 64 s on 16 vCPUs (AMD EPYC)."]}}